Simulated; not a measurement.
{"material": "amorphous Dy₀.₇Ga₀.₃O₁.₅ on 4H-SiC", "family": "amorphous insulators on GaN and silicon carbide", "design": {"channel": "4H-SiC", "host": "Dy", "guest": "Ga", "share": 0.3, "nitrogen": 0}, "what": "one periodic stack of amorphous Dy₀.₇Ga₀.₃O₁.₅ and 4H-SiC(0001), with two interfaces", "formula": "Dy28Ga12C120H24O72Si120", "method": "Quenched from the melt with the learned potential PET-MAD, and partly relaxed in r²SCAN (our DFT code) with the channel's inner planes held. The barriers use this stack's line-up, HSE06 edges for the channel, and dielectric-dependent PBE0 edges for the vibrating glass. The channel is two mirrored halves, whose backs are capped with hydrogen and face each other across a gap.", "check_against_measurements": {"summary": "Barriers for holes were compared with 18 photoemission values from three groups, mostly of simple oxides on GaN. A change of insulator within one group's values was 0.63 eV off, against 1.03 eV for predicting no change, but among the metal oxides alone it was hardly better than predicting no change. Barriers for electrons failed the same check (1.6 eV off, no better than no change), and oxynitrides, the interface's own dipole and the other properties are unchecked.", "properties": {"barrier for holes": {"bar": "missed, with an error in a change of 0.63 eV, where 0.5 was allowed and predicting no change gives 1.03", "least_change_taken_as_resolved": "0.65 eV"}}, "failed": {"barrier for electrons": "an error in a change of 1.63 eV, against a bar of 0.50 and 1.60 for predicting no change"}}, "known_limit": "Against 12 measured cases on GaN and SiC, ten of this method's conduction edges were within about 0.8 eV, as often high as low. MgO's was about 3 eV too low, and that of an oxide of Al and Ti 1.5 eV too high. So a change in the barrier for electrons between insulators was no better than predicting none. Where our DFT code holds a lanthanide's 4f shell in the core, it uses pslibrary's PAW files with an added f projector. That projector was set by agreement with VASP, so a repeat in VASP isn't wholly independent.", "caveats": ["The learned potential treated Dy as Y. DFT has Dy with its 4f shell in the core, so the edges leave out any 4f levels.", "By our own rule, a cell is partly crystallised if its cations' strongest Bragg peak is over half a perfect crystal's. Glassy ones have 0.15 to 0.4 of it, and some lie between.", "The hybrid's gaps of these glasses can miss those of real films by about 2 eV either way. Silica's is 9.9 eV against a measured 8.9 (Afanas'ev and Stesmans, 2000), and MgO's barriers on GaN are 2.3 eV for holes and 0.1 for electrons, against a measured 1.2 and 2.8 (Supardan and colleagues, 2019)."], "quench_ps": 13.8, "partly_crystallised": false, "strongest_bragg_peak_of_the_cations": 0.218, "barriers_ev": {"electrons": -0.18, "holes": 2.513}, "r2scan_gap_at_one_k_point_ev": 2.213, "largest_force_left_ev_angstrom": 0.063, "structure_from_learned_potential": {"lattice_angstrom": [[9.228, 5.328, 0.0], [-9.228, 5.328, 0.0], [0.0, 0.0, 45.147]], "sites_fractional": [["Si", 0.0008, 0.5031, 0.6061], ["Si", 0.1665, 0.8342, 0.6056], ["Si", 0.9978, 0.0033, 0.6068], ["Si", 0.1651, 0.3383, 0.6073], ["Si", 0.3352, 0.6714, 0.6066], ["Si", 0.3274, 0.166, 0.6077], ["Si", 0.5026, 0.5018, 0.6081], ["Si", 0.6702, 0.8371, 0.608], ["Si", 0.501, 0.0001, 0.6071], ["Si", 0.6695, 0.3365, 0.606], ["Si", 0.8303, 0.669, 0.6086], ["Si", 0.8341, 0.1689, 0.6068], ["C", 0.1671, 0.668, 0.5925], ["C", 0.3335, 0.0018, 0.5932], ["C", 0.1649, 0.1707, 0.5935], ["C", 0.3346, 0.5023, 0.5938], ["C", 0.5028, 0.8352, 0.5933], ["C", 0.4986, 0.3328, 0.5939], ["C", 0.6668, 0.6692, 0.5936], ["C", 0.8325, 0.0026, 0.5928], ["C", 0.6674, 0.1679, 0.5931], ["C", 0.8352, 0.5051, 0.5932], ["C", 0.9985, 0.8349, 0.5937], ["C", 0.999, 0.3361, 0.5929], ["Si", 0.1666, 0.6667, 0.5508], ["Si", 0.3336, 0.0006, 0.5513], ["Si", 0.1665, 0.1676, 0.5514], ["Si", 0.3338, 0.5003, 0.5516], ["Si", 0.5008, 0.8336, 0.5514], ["Si", 0.4993, 0.333, 0.5517], ["Si", 0.6667, 0.6672, 0.5516], ["Si", 0.8328, 0.0002, 0.5512], ["Si", 0.6666, 0.1665, 0.5513], ["Si", 0.8337, 0.5014, 0.5512], ["Si", 0.9992, 0.8333, 0.5515], ["Si", 0.9997, 0.3336, 0.5511], ["C", 0.1667, 0.5, 0.5374], ["C", 0.3333, 0.8333, 0.5374], ["C", 0.1667, 1.0, 0.5374], ["C", 0.3333, 0.3333, 0.5374], ["C", 0.5, 0.6667, 0.5374], ["C", 0.5, 0.1667, 0.5374], ["C", 0.6667, 0.5, 0.5374], ["C", 0.8333, 0.8333, 0.5374], ["C", 0.6667, 1.0, 0.5374], ["C", 0.8333, 0.3333, 0.5374], ["C", 0.0, 0.6667, 0.5374], ["C", 0.0, 0.1667, 0.5374], ["Si", 0.1667, 0.5, 0.4955], ["Si", 0.3333, 0.8333, 0.4955], ["Si", 0.1667, 1.0, 0.4955], ["Si", 0.3333, 0.3333, 0.4955], ["Si", 0.5, 0.6667, 0.4955], ["Si", 0.5, 0.1667, 0.4955], ["Si", 0.6667, 0.5, 0.4955], ["Si", 0.8333, 0.8333, 0.4955], ["Si", 0.6667, 1.0, 0.4955], ["Si", 0.8333, 0.3333, 0.4955], ["Si", 0.0, 0.6667, 0.4955], ["Si", 0.0, 0.1667, 0.4955], ["C", 0.1667, 0.6667, 0.4815], ["C", 0.3333, 0.0, 0.4815], ["C", 0.1667, 0.1667, 0.4815], ["C", 0.3333, 0.5, 0.4815], ["C", 0.5, 0.8333, 0.4815], ["C", 0.5, 0.3333, 0.4815], ["C", 0.6667, 0.6667, 0.4815], ["C", 0.8333, 0.0, 0.4815], ["C", 0.6667, 0.1667, 0.4815], ["C", 0.8333, 0.5, 0.4815], ["C", 0.0, 0.8333, 0.4815], ["C", 0.0, 0.3333, 0.4815], ["Si", 0.1667, 0.6667, 0.4397], ["Si", 0.3333, 0.0, 0.4397], ["Si", 0.1667, 0.1667, 0.4397], ["Si", 0.3333, 0.5, 0.4397], ["Si", 0.5, 0.8333, 0.4397], ["Si", 0.5, 0.3333, 0.4397], ["Si", 0.6667, 0.6667, 0.4397], ["Si", 0.8333, 0.0, 0.4397], ["Si", 0.6667, 0.1667, 0.4397], ["Si", 0.8333, 0.5, 0.4397], ["Si", 0.0, 0.8333, 0.4397], ["Si", 0.0, 0.3333, 0.4397], ["C", 1.0, 0.5, 0.4259], ["C", 0.1667, 0.8333, 0.4259], ["C", 0.0, 0.0, 0.4259], ["C", 0.1667, 0.3333, 0.4259], ["C", 0.3333, 0.6667, 0.4259], ["C", 0.3333, 0.1667, 0.4259], ["C", 0.5, 0.5, 0.4259], ["C", 0.6667, 0.8333, 0.4259], ["C", 0.5, 1.0, 0.4259], ["C", 0.6667, 0.3333, 0.4259], ["C", 0.8333, 0.6667, 0.4259], ["C", 0.8333, 0.1667, 0.4259], ["Si", 1.0, 0.5, 0.3839], ["Si", 0.1667, 0.8333, 0.3839], ["Si", 0.0, 0.0, 0.3839], ["Si", 0.1667, 0.3333, 0.3839], ["Si", 0.3333, 0.6667, 0.3839], ["Si", 0.3333, 0.1667, 0.3839], ["Si", 0.5, 0.5, 0.3839], ["Si", 0.6667, 0.8333, 0.3839], ["Si", 0.5, 1.0, 0.3839], ["Si", 0.6667, 0.3333, 0.3839], ["Si", 0.8333, 0.6667, 0.3839], ["Si", 0.8333, 0.1667, 0.3839], ["C", 0.1667, 0.6667, 0.3699], ["C", 0.3333, 0.0, 0.3699], ["C", 0.1667, 0.1667, 0.3699], ["C", 0.3333, 0.5, 0.3699], ["C", 0.5, 0.8333, 0.3699], ["C", 0.5, 0.3333, 0.3699], ["C", 0.6667, 0.6667, 0.3699], ["C", 0.8333, 0.0, 0.3699], ["C", 0.6667, 0.1667, 0.3699], ["C", 0.8333, 0.5, 0.3699], ["C", 0.0, 0.8333, 0.3699], ["C", 0.0, 0.3333, 0.3699], ["H", 0.1667, 0.6667, 0.3462], ["H", 0.3333, 0.0, 0.3462], ["H", 0.1667, 0.1667, 0.3462], ["H", 0.3333, 0.5, 0.3462], ["H", 0.5, 0.8333, 0.3462], ["H", 0.5, 0.3333, 0.3462], ["H", 0.6667, 0.6667, 0.3462], ["H", 0.8333, 0.0, 0.3462], ["H", 0.6667, 0.1667, 0.3462], ["H", 0.8333, 0.5, 0.3462], ["H", 0.0, 0.8333, 0.3462], ["H", 0.0, 0.3333, 0.3462], ["Si", 0.0014, 0.4977, 0.001], ["Si", 0.1699, 0.8323, 0.0001], ["Si", 0.0013, 0.9982, 0.9987], ["Si", 0.1666, 0.3352, 0.0014], ["Si", 0.3335, 0.6651, 0.9986], ["Si", 0.3318, 0.1664, 0.9998], ["Si", 0.5, 0.5, 0.9986], ["Si", 0.6674, 0.8326, 0.9978], ["Si", 0.5001, 0.9995, 0.0006], ["Si", 0.6681, 0.3353, 0.0009], ["Si", 0.834, 0.668, 0.9978], ["Si", 0.8345, 0.1669, 0.9995], ["C", 0.168, 0.6649, 0.014], ["C", 0.3348, 0.0011, 0.0141], ["C", 0.166, 0.1658, 0.0134], ["C", 0.3352, 0.501, 0.0139], ["C", 0.5008, 0.8325, 0.0126], ["C", 0.4998, 0.3334, 0.0136], ["C", 0.668, 0.6674, 0.0127], ["C", 0.8337, 0.9991, 0.0126], ["C", 0.668, 0.1671, 0.0138], ["C", 0.8349, 0.5023, 0.013], ["C", 0.0003, 0.832, 0.0131], ["C", 0.9981, 0.3311, 0.015], ["Si", 0.1672, 0.6663, 0.0557], ["Si", 0.3336, 0.0003, 0.0558], ["Si", 0.1664, 0.1662, 0.0556], ["Si", 0.334, 0.5006, 0.0555], ["Si", 0.5001, 0.8328, 0.0552], ["Si", 0.4997, 0.3334, 0.0555], ["Si", 0.6672, 0.6672, 0.055], ["Si", 0.8333, 0.9996, 0.0551], ["Si", 0.667, 0.1667, 0.0558], ["Si", 0.8336, 0.501, 0.0555], ["Si", 0.9995, 0.8329, 0.0552], ["Si", 0.9994, 0.3327, 0.0562], ["C", 0.1667, 0.5, 0.0696], ["C", 0.3333, 0.8333, 0.0696], ["C", 0.1667, 1.0, 0.0696], ["C", 0.3333, 0.3333, 0.0696], ["C", 0.5, 0.6667, 0.0696], ["C", 0.5, 0.1667, 0.0696], ["C", 0.6667, 0.5, 0.0696], ["C", 0.8333, 0.8333, 0.0696], ["C", 0.6667, 1.0, 0.0696], ["C", 0.8333, 0.3333, 0.0696], ["C", 0.0, 0.6667, 0.0696], ["C", 0.0, 0.1667, 0.0696], ["Si", 0.1667, 0.5, 0.1115], ["Si", 0.3333, 0.8333, 0.1115], ["Si", 0.1667, 1.0, 0.1115], ["Si", 0.3333, 0.3333, 0.1115], ["Si", 0.5, 0.6667, 0.1115], ["Si", 0.5, 0.1667, 0.1115], ["Si", 0.6667, 0.5, 0.1115], ["Si", 0.8333, 0.8333, 0.1115], ["Si", 0.6667, 1.0, 0.1115], ["Si", 0.8333, 0.3333, 0.1115], ["Si", 0.0, 0.6667, 0.1115], ["Si", 0.0, 0.1667, 0.1115], ["C", 0.1667, 0.6667, 0.1255], ["C", 0.3333, 0.0, 0.1255], ["C", 0.1667, 0.1667, 0.1255], ["C", 0.3333, 0.5, 0.1255], ["C", 0.5, 0.8333, 0.1255], ["C", 0.5, 0.3333, 0.1255], ["C", 0.6667, 0.6667, 0.1255], ["C", 0.8333, 0.0, 0.1255], ["C", 0.6667, 0.1667, 0.1255], ["C", 0.8333, 0.5, 0.1255], ["C", 0.0, 0.8333, 0.1255], ["C", 0.0, 0.3333, 0.1255], ["Si", 0.1667, 0.6667, 0.1673], ["Si", 0.3333, 0.0, 0.1673], ["Si", 0.1667, 0.1667, 0.1673], ["Si", 0.3333, 0.5, 0.1673], ["Si", 0.5, 0.8333, 0.1673], ["Si", 0.5, 0.3333, 0.1673], ["Si", 0.6667, 0.6667, 0.1673], ["Si", 0.8333, 0.0, 0.1673], ["Si", 0.6667, 0.1667, 0.1673], ["Si", 0.8333, 0.5, 0.1673], ["Si", 0.0, 0.8333, 0.1673], ["Si", 0.0, 0.3333, 0.1673], ["C", 1.0, 0.5, 0.1811], ["C", 0.1667, 0.8333, 0.1811], ["C", 0.0, 0.0, 0.1811], ["C", 0.1667, 0.3333, 0.1811], ["C", 0.3333, 0.6667, 0.1811], ["C", 0.3333, 0.1667, 0.1811], ["C", 0.5, 0.5, 0.1811], ["C", 0.6667, 0.8333, 0.1811], ["C", 0.5, 1.0, 0.1811], ["C", 0.6667, 0.3333, 0.1811], ["C", 0.8333, 0.6667, 0.1811], ["C", 0.8333, 0.1667, 0.1811], ["Si", 1.0, 0.5, 0.2231], ["Si", 0.1667, 0.8333, 0.2231], ["Si", 0.0, 0.0, 0.2231], ["Si", 0.1667, 0.3333, 0.2231], ["Si", 0.3333, 0.6667, 0.2231], ["Si", 0.3333, 0.1667, 0.2231], ["Si", 0.5, 0.5, 0.2231], ["Si", 0.6667, 0.8333, 0.2231], ["Si", 0.5, 1.0, 0.2231], ["Si", 0.6667, 0.3333, 0.2231], ["Si", 0.8333, 0.6667, 0.2231], ["Si", 0.8333, 0.1667, 0.2231], ["C", 0.1667, 0.6667, 0.2371], ["C", 0.3333, 0.0, 0.2371], ["C", 0.1667, 0.1667, 0.2371], ["C", 0.3333, 0.5, 0.2371], ["C", 0.5, 0.8333, 0.2371], ["C", 0.5, 0.3333, 0.2371], ["C", 0.6667, 0.6667, 0.2371], ["C", 0.8333, 0.0, 0.2371], ["C", 0.6667, 0.1667, 0.2371], ["C", 0.8333, 0.5, 0.2371], ["C", 0.0, 0.8333, 0.2371], ["C", 0.0, 0.3333, 0.2371], ["H", 0.1667, 0.6667, 0.2608], ["H", 0.3333, 0.0, 0.2608], ["H", 0.1667, 0.1667, 0.2608], ["H", 0.3333, 0.5, 0.2608], ["H", 0.5, 0.8333, 0.2608], ["H", 0.5, 0.3333, 0.2608], ["H", 0.6667, 0.6667, 0.2608], ["H", 0.8333, 0.0, 0.2608], ["H", 0.6667, 0.1667, 0.2608], ["H", 0.8333, 0.5, 0.2608], ["H", 0.0, 0.8333, 0.2608], ["H", 0.0, 0.3333, 0.2608], ["O", 0.8549, 0.1904, 0.9069], ["Dy", 0.6231, 0.5739, 0.8097], ["Ga", 0.1978, 0.7085, 0.8849], ["O", 0.8642, 0.8689, 0.692], ["Dy", 0.6598, 0.9983, 0.9305], ["O", 0.0367, 0.0117, 0.901], ["O", 0.5065, 0.5048, 0.9628], ["Dy", 0.5786, 0.14, 0.8034], ["O", 0.3129, 0.0277, 0.7952], ["O", 0.2453, 0.6336, 0.6938], ["O", 0.2625, 0.2021, 0.8599], ["O", 0.6896, 0.0243, 0.6946], ["Dy", 0.8615, 0.0121, 0.7944], ["Ga", 0.8357, 0.0089, 0.6708], ["Ga", 0.9001, 0.5968, 0.8666], ["O", 0.123, 0.0108, 0.7238], ["O", 0.3629, 0.2961, 0.7593], ["Dy", 0.8439, 0.244, 0.859], ["O", 0.3708, 0.7699, 0.8133], ["O", 0.0059, 0.5049, 0.6437], ["O", 0.9066, 0.8459, 0.7796], ["O", 0.0059, 0.9968, 0.9622], ["Dy", 0.7591, 0.1898, 0.7267], ["Ga", 0.1681, 0.0059, 0.8743], ["O", 0.1852, 0.4016, 0.9125], ["O", 0.5792, 0.1799, 0.9135], ["O", 0.3441, 0.6752, 0.8726], ["Dy", 0.1456, 0.6262, 0.7371], ["O", 0.6812, 0.3415, 0.6419], ["O", 0.2801, 0.3989, 0.716], ["O", 0.8999, 0.1436, 0.7541], ["Dy", 0.8378, 0.3706, 0.9297], ["O", 0.6416, 0.9777, 0.7925], ["O", 0.5494, 0.3265, 0.8243], ["O", 0.9991, 0.1672, 0.6906], ["Ga", 0.7018, 0.7036, 0.6752], ["O", 0.2269, 0.8952, 0.8941], ["O", 0.0009, 0.4835, 0.9647], ["O", 0.8117, 0.3028, 0.8127], ["O", 0.1593, 0.3546, 0.6439], ["Dy", 0.33, 0.457, 0.8758], ["O", 0.0321, 0.7039, 0.6947], ["O", 0.6479, 0.3042, 0.7023], ["O", 0.2596, 0.5476, 0.7681], ["O", 0.385, 0.8307, 0.7375], ["O", 0.5084, 0.5048, 0.6441], ["Dy", 0.8377, 0.8623, 0.8683], ["Dy", 0.0364, 0.8302, 0.9332], ["O", 0.3293, 0.66, 0.9623], ["Dy", 0.8233, 0.4928, 0.6778], ["O", 0.0963, 0.3591, 0.8513], ["Dy", 0.5322, 0.8556, 0.849], ["Dy", 0.4823, 0.778, 0.7727], ["O", 0.0502, 0.9301, 0.8419], ["O", 0.1005, 0.1793, 0.8012], ["O", 0.8338, 0.6716, 0.9605], ["Ga", 0.364, 0.4717, 0.7521], ["Dy", 0.3477, 0.5079, 0.6739], ["O", 0.5067, 0.0114, 0.9637], ["Dy", 0.4991, 0.1718, 0.6677], ["Dy", 0.5955, 0.402, 0.7393], ["O", 0.6587, 0.8438, 0.8967], ["Dy", 0.4678, 0.8524, 0.6859], ["O", 0.1635, 0.8252, 0.6422], ["Dy", 0.1007, 0.1922, 0.7339], ["Dy", 0.0838, 0.8157, 0.8034], ["O", 0.335, 0.1661, 0.963], ["Dy", 0.1167, 0.956, 0.6757], ["Ga", 0.8572, 0.4822, 0.8006], ["O", 0.7548, 0.5141, 0.7719], ["O", 0.311, 0.1525, 0.644], ["Ga", 0.1481, 0.6725, 0.6652], ["O", 0.1168, 0.7973, 0.7544], ["O", 0.8476, 0.1725, 0.6435], ["O", 0.8838, 0.0676, 0.8449], ["O", 0.6746, 0.7775, 0.8314], ["O", 0.1777, 0.8331, 0.9647], ["O", 0.991, 0.0043, 0.6426], ["Dy", 0.0378, 0.1811, 0.9321], ["O", 0.8622, 0.6993, 0.8952], ["O", 0.9426, 0.3892, 0.7007], ["Ga", 0.1745, 0.5201, 0.9421], ["O", 0.5376, 0.6917, 0.6922], ["O", 0.5301, 0.4691, 0.8925], ["O", 0.0834, 0.6534, 0.8508], ["O", 0.3825, 0.4748, 0.8237], ["Ga", 0.0836, 0.1847, 0.8418], ["Dy", 0.3212, 0.0027, 0.7435], ["O", 0.8342, 0.1669, 0.9624], ["O", 0.6862, 0.8474, 0.6447], ["O", 0.0788, 0.5953, 0.9148], ["O", 0.7268, 0.5879, 0.707], ["O", 0.5493, 0.606, 0.7638], ["O", 0.6665, 0.8342, 0.9608], ["O", 0.5048, 0.999, 0.6432], ["O", 0.5976, 0.0918, 0.8525], ["O", 0.5724, 0.1811, 0.755], ["O", 0.0473, 0.5826, 0.79], ["Dy", 0.6445, 0.6438, 0.9303], ["O", 0.3451, 0.9938, 0.6944], ["Ga", 0.4933, 0.1699, 0.9487], ["Dy", 0.552, 0.2905, 0.8737], ["Dy", 0.2004, 0.5472, 0.8178], ["O", 0.1578, 0.3426, 0.9658], ["O", 0.3284, 0.6797, 0.6428], ["O", 0.7933, 0.4072, 0.88], ["Ga", 0.9963, 0.3132, 0.6684], ["Dy", 0.3267, 0.2374, 0.8067], ["Dy", 0.9162, 0.7799, 0.7339], ["O", 0.8172, 0.6616, 0.6452], ["O", 0.8343, 0.6071, 0.8288], ["O", 0.6665, 0.3311, 0.964]]}, "structure_after_r2scan": {"lattice_angstrom": [[9.228, 5.328, 0.0], [-9.228, 5.328, 0.0], [0.0, 0.0, 45.147]], "sites_fractional": [["Si", 0.9999, 0.5017, 0.6062], ["Si", 0.1662, 0.833, 0.6059], ["Si", 0.9976, 0.0023, 0.607], ["Si", 0.1644, 0.3369, 0.6074], ["Si", 0.3349, 0.6704, 0.6068], ["Si", 0.3271, 0.165, 0.6079], ["Si", 0.5026, 0.5012, 0.6084], ["Si", 0.6694, 0.8361, 0.608], ["Si", 0.5006, 0.9989, 0.6069], ["Si", 0.6691, 0.3355, 0.6063], ["Si", 0.8299, 0.6679, 0.6087], ["Si", 0.8334, 0.1675, 0.6067], ["C", 0.1666, 0.6669, 0.5928], ["C", 0.333, 0.0008, 0.5934], ["C", 0.1648, 0.1697, 0.5936], ["C", 0.3342, 0.5015, 0.5942], ["C", 0.5021, 0.8342, 0.5933], ["C", 0.4983, 0.3323, 0.5942], ["C", 0.6664, 0.6684, 0.5938], ["C", 0.8323, 0.0016, 0.5929], ["C", 0.6669, 0.1671, 0.5932], ["C", 0.8347, 0.504, 0.5934], ["C", 0.9986, 0.8342, 0.5939], ["C", 0.9986, 0.3351, 0.5931], ["Si", 0.1665, 0.6664, 0.551], ["Si", 0.3334, 0.0004, 0.5514], ["Si", 0.1665, 0.1674, 0.5515], ["Si", 0.3338, 0.5001, 0.5517], ["Si", 0.5007, 0.8333, 0.5514], ["Si", 0.4992, 0.3329, 0.5518], ["Si", 0.6666, 0.667, 0.5517], ["Si", 0.8328, 1.0, 0.5512], ["Si", 0.6666, 0.1663, 0.5513], ["Si", 0.8337, 0.5012, 0.5514], ["Si", 0.9992, 0.8331, 0.5516], ["Si", 0.9996, 0.3334, 0.5511], ["C", 0.1667, 0.5, 0.5374], ["C", 0.3333, 0.8333, 0.5374], ["C", 0.1667, 1.0, 0.5374], ["C", 0.3333, 0.3333, 0.5374], ["C", 0.5, 0.6667, 0.5374], ["C", 0.5, 0.1667, 0.5374], ["C", 0.6667, 0.5, 0.5374], ["C", 0.8333, 0.8333, 0.5374], ["C", 0.6667, 1.0, 0.5374], ["C", 0.8333, 0.3333, 0.5374], ["C", 0.0, 0.6667, 0.5374], ["C", 0.0, 0.1667, 0.5374], ["Si", 0.1667, 0.5, 0.4955], ["Si", 0.3333, 0.8333, 0.4955], ["Si", 0.1667, 1.0, 0.4955], ["Si", 0.3333, 0.3333, 0.4955], ["Si", 0.5, 0.6667, 0.4955], ["Si", 0.5, 0.1667, 0.4955], ["Si", 0.6667, 0.5, 0.4955], ["Si", 0.8333, 0.8333, 0.4955], ["Si", 0.6667, 1.0, 0.4955], ["Si", 0.8333, 0.3333, 0.4955], ["Si", 0.0, 0.6667, 0.4955], ["Si", 0.0, 0.1667, 0.4955], ["C", 0.1667, 0.6667, 0.4815], ["C", 0.3333, 0.0, 0.4815], ["C", 0.1667, 0.1667, 0.4815], ["C", 0.3333, 0.5, 0.4815], ["C", 0.5, 0.8333, 0.4815], ["C", 0.5, 0.3333, 0.4815], ["C", 0.6667, 0.6667, 0.4815], ["C", 0.8333, 0.0, 0.4815], ["C", 0.6667, 0.1667, 0.4815], ["C", 0.8333, 0.5, 0.4815], ["C", 0.0, 0.8333, 0.4815], ["C", 0.0, 0.3333, 0.4815], ["Si", 0.1667, 0.6667, 0.4397], ["Si", 0.3333, 0.0, 0.4397], ["Si", 0.1667, 0.1667, 0.4397], ["Si", 0.3333, 0.5, 0.4397], ["Si", 0.5, 0.8333, 0.4397], ["Si", 0.5, 0.3333, 0.4397], ["Si", 0.6667, 0.6667, 0.4397], ["Si", 0.8333, 0.0, 0.4397], ["Si", 0.6667, 0.1667, 0.4397], ["Si", 0.8333, 0.5, 0.4397], ["Si", 0.0, 0.8333, 0.4397], ["Si", 0.0, 0.3333, 0.4397], ["C", 1.0, 0.5, 0.4259], ["C", 0.1667, 0.8333, 0.4259], ["C", 0.0, 0.0, 0.4259], ["C", 0.1667, 0.3333, 0.4259], ["C", 0.3333, 0.6667, 0.4259], ["C", 0.3333, 0.1667, 0.4259], ["C", 0.5, 0.5, 0.4259], ["C", 0.6667, 0.8333, 0.4259], ["C", 0.5, 1.0, 0.4259], ["C", 0.6667, 0.3333, 0.4259], ["C", 0.8333, 0.6667, 0.4259], ["C", 0.8333, 0.1667, 0.4259], ["Si", 1.0, 0.5, 0.3839], ["Si", 0.1667, 0.8333, 0.3839], ["Si", 0.0, 0.0, 0.3839], ["Si", 0.1667, 0.3333, 0.3839], ["Si", 0.3333, 0.6667, 0.3839], ["Si", 0.3333, 0.1667, 0.3839], ["Si", 0.5, 0.5, 0.3839], ["Si", 0.6667, 0.8333, 0.3839], ["Si", 0.5, 1.0, 0.3839], ["Si", 0.6667, 0.3333, 0.3839], ["Si", 0.8333, 0.6667, 0.3839], ["Si", 0.8333, 0.1667, 0.3839], ["C", 0.1667, 0.6667, 0.3699], ["C", 0.3333, 0.0, 0.3699], ["C", 0.1667, 0.1667, 0.3699], ["C", 0.3333, 0.5, 0.3699], ["C", 0.5, 0.8333, 0.3699], ["C", 0.5, 0.3333, 0.3699], ["C", 0.6667, 0.6667, 0.3699], ["C", 0.8333, 0.0, 0.3699], ["C", 0.6667, 0.1667, 0.3699], ["C", 0.8333, 0.5, 0.3699], ["C", 0.0, 0.8333, 0.3699], ["C", 0.0, 0.3333, 0.3699], ["H", 0.1667, 0.6667, 0.3462], ["H", 0.3333, 0.0, 0.3462], ["H", 0.1667, 0.1667, 0.3462], ["H", 0.3333, 0.5, 0.3462], ["H", 0.5, 0.8333, 0.3462], ["H", 0.5, 0.3333, 0.3462], ["H", 0.6667, 0.6667, 0.3462], ["H", 0.8333, 0.0, 0.3462], ["H", 0.6667, 0.1667, 0.3462], ["H", 0.8333, 0.5, 0.3462], ["H", 0.0, 0.8333, 0.3462], ["H", 0.0, 0.3333, 0.3462], ["Si", 0.0006, 0.4965, 0.0011], ["Si", 0.1693, 0.8312, 0.0001], ["Si", 0.001, 0.9973, 0.9989], ["Si", 0.1659, 0.3337, 0.0015], ["Si", 0.3322, 0.6636, 0.9987], ["Si", 0.3317, 0.1654, 0.9999], ["Si", 0.4991, 0.4986, 0.9989], ["Si", 0.6665, 0.8315, 0.9981], ["Si", 0.4993, 0.9981, 0.0009], ["Si", 0.6675, 0.334, 0.0011], ["Si", 0.8334, 0.6669, 0.9981], ["Si", 0.8339, 0.1656, 0.9997], ["C", 0.1671, 0.664, 0.014], ["C", 0.334, 0.9998, 0.0142], ["C", 0.1658, 0.165, 0.0134], ["C", 0.3344, 0.4997, 0.0139], ["C", 0.4999, 0.8312, 0.0127], ["C", 0.4996, 0.3324, 0.0137], ["C", 0.6674, 0.6664, 0.0127], ["C", 0.8334, 0.9981, 0.0126], ["C", 0.6675, 0.1661, 0.0139], ["C", 0.8343, 0.5011, 0.0131], ["C", 0.0002, 0.8313, 0.0131], ["C", 0.9978, 0.3303, 0.015], ["Si", 0.1669, 0.666, 0.0556], ["Si", 0.3334, 0.0, 0.0558], ["Si", 0.1665, 0.166, 0.0555], ["Si", 0.3338, 0.5003, 0.0555], ["Si", 0.4998, 0.8324, 0.0552], ["Si", 0.4996, 0.3331, 0.0556], ["Si", 0.667, 0.6669, 0.055], ["Si", 0.8333, 0.9994, 0.0551], ["Si", 0.667, 0.1665, 0.0558], ["Si", 0.8335, 0.5007, 0.0555], ["Si", 0.9995, 0.8327, 0.0552], ["Si", 0.9992, 0.3324, 0.0562], ["C", 0.1667, 0.5, 0.0696], ["C", 0.3333, 0.8333, 0.0696], ["C", 0.1667, 1.0, 0.0696], ["C", 0.3333, 0.3333, 0.0696], ["C", 0.5, 0.6667, 0.0696], ["C", 0.5, 0.1667, 0.0696], ["C", 0.6667, 0.5, 0.0696], ["C", 0.8333, 0.8333, 0.0696], ["C", 0.6667, 1.0, 0.0696], ["C", 0.8333, 0.3333, 0.0696], ["C", 0.0, 0.6667, 0.0696], ["C", 0.0, 0.1667, 0.0696], ["Si", 0.1667, 0.5, 0.1115], ["Si", 0.3333, 0.8333, 0.1115], ["Si", 0.1667, 1.0, 0.1115], ["Si", 0.3333, 0.3333, 0.1115], ["Si", 0.5, 0.6667, 0.1115], ["Si", 0.5, 0.1667, 0.1115], ["Si", 0.6667, 0.5, 0.1115], ["Si", 0.8333, 0.8333, 0.1115], ["Si", 0.6667, 1.0, 0.1115], ["Si", 0.8333, 0.3333, 0.1115], ["Si", 0.0, 0.6667, 0.1115], ["Si", 0.0, 0.1667, 0.1115], ["C", 0.1667, 0.6667, 0.1255], ["C", 0.3333, 0.0, 0.1255], ["C", 0.1667, 0.1667, 0.1255], ["C", 0.3333, 0.5, 0.1255], ["C", 0.5, 0.8333, 0.1255], ["C", 0.5, 0.3333, 0.1255], ["C", 0.6667, 0.6667, 0.1255], ["C", 0.8333, 0.0, 0.1255], ["C", 0.6667, 0.1667, 0.1255], ["C", 0.8333, 0.5, 0.1255], ["C", 0.0, 0.8333, 0.1255], ["C", 0.0, 0.3333, 0.1255], ["Si", 0.1667, 0.6667, 0.1673], ["Si", 0.3333, 0.0, 0.1673], ["Si", 0.1667, 0.1667, 0.1673], ["Si", 0.3333, 0.5, 0.1673], ["Si", 0.5, 0.8333, 0.1673], ["Si", 0.5, 0.3333, 0.1673], ["Si", 0.6667, 0.6667, 0.1673], ["Si", 0.8333, 0.0, 0.1673], ["Si", 0.6667, 0.1667, 0.1673], ["Si", 0.8333, 0.5, 0.1673], ["Si", 0.0, 0.8333, 0.1673], ["Si", 0.0, 0.3333, 0.1673], ["C", 1.0, 0.5, 0.1811], ["C", 0.1667, 0.8333, 0.1811], ["C", 0.0, 0.0, 0.1811], ["C", 0.1667, 0.3333, 0.1811], ["C", 0.3333, 0.6667, 0.1811], ["C", 0.3333, 0.1667, 0.1811], ["C", 0.5, 0.5, 0.1811], ["C", 0.6667, 0.8333, 0.1811], ["C", 0.5, 1.0, 0.1811], ["C", 0.6667, 0.3333, 0.1811], ["C", 0.8333, 0.6667, 0.1811], ["C", 0.8333, 0.1667, 0.1811], ["Si", 1.0, 0.5, 0.2231], ["Si", 0.1667, 0.8333, 0.2231], ["Si", 0.0, 0.0, 0.2231], ["Si", 0.1667, 0.3333, 0.2231], ["Si", 0.3333, 0.6667, 0.2231], ["Si", 0.3333, 0.1667, 0.2231], ["Si", 0.5, 0.5, 0.2231], ["Si", 0.6667, 0.8333, 0.2231], ["Si", 0.5, 1.0, 0.2231], ["Si", 0.6667, 0.3333, 0.2231], ["Si", 0.8333, 0.6667, 0.2231], ["Si", 0.8333, 0.1667, 0.2231], ["C", 0.1667, 0.6667, 0.2371], ["C", 0.3333, 0.0, 0.2371], ["C", 0.1667, 0.1667, 0.2371], ["C", 0.3333, 0.5, 0.2371], ["C", 0.5, 0.8333, 0.2371], ["C", 0.5, 0.3333, 0.2371], ["C", 0.6667, 0.6667, 0.2371], ["C", 0.8333, 0.0, 0.2371], ["C", 0.6667, 0.1667, 0.2371], ["C", 0.8333, 0.5, 0.2371], ["C", 0.0, 0.8333, 0.2371], ["C", 0.0, 0.3333, 0.2371], ["H", 0.1667, 0.6667, 0.2608], ["H", 0.3333, 0.0, 0.2608], ["H", 0.1667, 0.1667, 0.2608], ["H", 0.3333, 0.5, 0.2608], ["H", 0.5, 0.8333, 0.2608], ["H", 0.5, 0.3333, 0.2608], ["H", 0.6667, 0.6667, 0.2608], ["H", 0.8333, 0.0, 0.2608], ["H", 0.6667, 0.1667, 0.2608], ["H", 0.8333, 0.5, 0.2608], ["H", 0.0, 0.8333, 0.2608], ["H", 0.0, 0.3333, 0.2608], ["O", 0.8534, 0.1864, 0.9071], ["Dy", 0.6182, 0.564, 0.8102], ["Ga", 0.1977, 0.7045, 0.885], ["O", 0.8617, 0.8661, 0.692], ["Dy", 0.6577, 0.9953, 0.9309], ["O", 0.0336, 0.0066, 0.9011], ["O", 0.5052, 0.502, 0.9631], ["Dy", 0.5776, 0.1369, 0.8038], ["O", 0.3124, 0.0225, 0.7957], ["O", 0.2439, 0.6303, 0.694], ["O", 0.2582, 0.1959, 0.8603], ["O", 0.6868, 0.0207, 0.6945], ["Dy", 0.86, 0.0048, 0.7951], ["Ga", 0.8345, 0.0064, 0.6704], ["Ga", 0.8997, 0.591, 0.8669], ["O", 0.1224, 0.009, 0.7235], ["O", 0.3644, 0.2921, 0.7606], ["Dy", 0.8406, 0.2379, 0.8597], ["O", 0.366, 0.7596, 0.8134], ["O", 0.0046, 0.502, 0.6442], ["O", 0.9061, 0.8405, 0.7796], ["O", 0.006, 0.9953, 0.9623], ["Dy", 0.7588, 0.1873, 0.7262], ["Ga", 0.1636, 0.999, 0.8744], ["O", 0.1844, 0.3986, 0.9125], ["O", 0.5789, 0.1767, 0.9138], ["O", 0.3451, 0.6729, 0.8727], ["Dy", 0.1496, 0.6287, 0.7375], ["O", 0.6799, 0.3389, 0.6422], ["O", 0.2843, 0.3923, 0.716], ["O", 0.8912, 0.1293, 0.7541], ["Dy", 0.8363, 0.3664, 0.9301], ["O", 0.6363, 0.9673, 0.796], ["O", 0.5457, 0.32, 0.8249], ["O", 0.9954, 0.166, 0.691], ["Ga", 0.6985, 0.6999, 0.6749], ["O", 0.2255, 0.8909, 0.894], ["O", 0.9987, 0.4811, 0.9647], ["O", 0.8109, 0.2982, 0.8132], ["O", 0.158, 0.3522, 0.6442], ["Dy", 0.3293, 0.455, 0.876], ["O", 0.0316, 0.7024, 0.6949], ["O", 0.6467, 0.3015, 0.7024], ["O", 0.2557, 0.5391, 0.768], ["O", 0.381, 0.8253, 0.7387], ["O", 0.5092, 0.5056, 0.6447], ["Dy", 0.833, 0.8531, 0.8687], ["Dy", 0.0337, 0.828, 0.9338], ["O", 0.3275, 0.6574, 0.9623], ["Dy", 0.8214, 0.4907, 0.6778], ["O", 0.0935, 0.3539, 0.8518], ["Dy", 0.5331, 0.8529, 0.8482], ["Dy", 0.481, 0.7721, 0.7735], ["O", 0.047, 0.9239, 0.8418], ["O", 0.0964, 0.1759, 0.8019], ["O", 0.8329, 0.671, 0.9607], ["Ga", 0.3627, 0.4655, 0.7525], ["Dy", 0.3453, 0.5049, 0.6739], ["O", 0.5066, 0.0096, 0.964], ["Dy", 0.4982, 0.1673, 0.6677], ["Dy", 0.5939, 0.3972, 0.7395], ["O", 0.6582, 0.8402, 0.8969], ["Dy", 0.4669, 0.8492, 0.6845], ["O", 0.1632, 0.8228, 0.6426], ["Dy", 0.0959, 0.1876, 0.7336], ["Dy", 0.082, 0.8105, 0.8032], ["O", 0.3351, 0.1645, 0.9631], ["Dy", 0.1158, 0.9533, 0.6754], ["Ga", 0.8561, 0.4772, 0.8011], ["O", 0.7512, 0.504, 0.7723], ["O", 0.311, 0.1504, 0.6445], ["Ga", 0.1467, 0.6695, 0.6653], ["O", 0.116, 0.7971, 0.7543], ["O", 0.8457, 0.1698, 0.6436], ["O", 0.8799, 0.0603, 0.8456], ["O", 0.6717, 0.7677, 0.8318], ["O", 0.1766, 0.8313, 0.9646], ["O", 0.9904, 0.0033, 0.6429], ["Dy", 0.0352, 0.1775, 0.9323], ["O", 0.8632, 0.6944, 0.8954], ["O", 0.9395, 0.385, 0.7007], ["Ga", 0.1729, 0.5161, 0.9425], ["O", 0.5357, 0.6889, 0.6925], ["O", 0.5288, 0.4655, 0.8926], ["O", 0.0819, 0.6466, 0.851], ["O", 0.3785, 0.4671, 0.8239], ["Ga", 0.0795, 0.1792, 0.8427], ["Dy", 0.3209, 0.0001, 0.7436], ["O", 0.8328, 0.1648, 0.9624], ["O", 0.6837, 0.8455, 0.6449], ["O", 0.0775, 0.591, 0.9147], ["O", 0.7253, 0.5853, 0.7074], ["O", 0.547, 0.6, 0.7645], ["O", 0.6654, 0.8326, 0.9611], ["O", 0.504, 0.9965, 0.6431], ["O", 0.5969, 0.088, 0.8527], ["O", 0.5727, 0.1755, 0.755], ["O", 0.0458, 0.5797, 0.79], ["Dy", 0.6436, 0.642, 0.9312], ["O", 0.3449, 0.9884, 0.6947], ["Ga", 0.4933, 0.1676, 0.949], ["Dy", 0.5505, 0.2868, 0.8745], ["Dy", 0.1954, 0.5385, 0.8178], ["O", 0.1556, 0.3395, 0.9658], ["O", 0.3295, 0.6788, 0.6433], ["O", 0.7905, 0.4022, 0.8806], ["Ga", 0.9937, 0.3114, 0.6679], ["Dy", 0.3217, 0.2292, 0.8075], ["Dy", 0.9163, 0.7786, 0.7333], ["O", 0.8173, 0.6601, 0.6455], ["O", 0.8311, 0.5995, 0.8292], ["O", 0.6662, 0.3293, 0.964]]}, "definitions": "The barrier for holes is the channel's valence edge less the insulator's, and that for electrons is the insulator's conduction edge less the channel's. By our own rule, the glass's valence edge passes over one filled level for every 20 anions, which in oxides usually puts it 0.2 to 0.7 eV under the highest, and with nitrogen can put it further. Its conduction edge passes over up to as many empty levels that are spread over fewer than ten atoms.", "run_times": ["r²SCAN and HSE06 on the channel's crystal in our DFT code (8 atoms): 8 s on 16 vCPUs (Intel Xeon).", "melt, quench and vibrations of the glass with PET-MAD, 6 runs (100 atoms): 1,215 to 1,821 s each on 4 vCPUs (AMD EPYC, Intel Xeon).", "r²SCAN relaxation of the glass in our DFT code, 6 runs (100 atoms): 254 to 564 s each on 16 vCPUs (AMD EPYC, Intel Xeon).", "levels of the glass in our DFT code, once with HSE06 and twice with dielectric-dependent PBE0, 6 runs (100 atoms): 234 to 419 s each on 16 vCPUs (AMD EPYC).", "melt and quench of the insulator on the channel with PET-MAD, 10 runs (280 atoms): 932 to 1,899 s each on 16 vCPUs (AMD EPYC).", "r²SCAN relaxation of the stack in our DFT code, 10 runs (376 atoms): 204 to 371 s each on 16 vCPUs (AMD EPYC)."]}